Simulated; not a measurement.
{"formula": "Bi2Cr3O8", "space_group": "P6_3mc", "property": "electric field gradients and quadrupole couplings", "method": {"name": "r²SCAN+U (U = 1 eV on Cr)", "program": "dft", "known_error": "In our tests on 74 crystals, none a known magnet or with a U, 83 quadrupole couplings lay typically 10% from the measured ones, but small ones can be far off, and in four salts with nearly degenerate d orbitals Fe's Mössbauer splittings were mostly 1.6 to 3 times too large."}, "notes": ["The gradients are for atoms at rest. Vzz is the tensor's principal value of largest size. A coupling is the size of eQVzz/h, for the isotope's tabulated quadrupole moment Q (Stone, IAEA, INDC(NDS)-0833, 2021, and for Bi arXiv:2503.19488). A site's number counts its element's sites in the structure's order. The gradients are calculated with harder PAW data than usual, which can change the gradients at elements other than Bi by about a tenth.", "Spin–orbit coupling is left out, which can move the gradients at and beside Bi. In our tests it moved some heavy elements' by next to nothing, and Bi's in Bi₂Se₃ by over half.", "The gradients are those of the magnetic state, whose order, uneven filling of the orbitals or slight distortion can give a site a gradient or an asymmetry that the structure's symmetry forbids. Where it makes a site's atoms differ, the largest is given. An NQR line leaves out the hyperfine field of that order, which would split it.", "The remaining notes are on the crystal's structure and ground state.", "r²SCAN+U can choose the wrong magnetic order, or give one to a crystal that really has none."], "caution": "Some of these results are doubtful; see the notes after them.", "values": {"sites": {"Bi1": {"Vzz_1e21_V_per_m2": -42.0, "asymmetry": 0.0, "Vzz_axis": "along c", "isotope": "209Bi", "quadrupole_coupling_size_MHz": 429, "highest_NQR_line_MHz": 71.5}, "Bi2": {"Vzz_1e21_V_per_m2": -42.4, "asymmetry": 0.0, "Vzz_axis": "along c", "isotope": "209Bi", "quadrupole_coupling_size_MHz": 433, "highest_NQR_line_MHz": 72.1}, "Cr": {"Vzz_1e21_V_per_m2": 3.78, "asymmetry": 0.98, "isotope": "53Cr", "quadrupole_coupling_size_MHz": 13.7, "highest_NQR_line_MHz": 7.88}, "O1": {"Vzz_1e21_V_per_m2": -0.85, "asymmetry": 0.0, "isotope": "17O", "quadrupole_coupling_size_MHz": 0.527, "highest_NQR_line_MHz": 0.158}, "O2": {"Vzz_1e21_V_per_m2": -0.53, "asymmetry": 0.0, "isotope": "17O", "quadrupole_coupling_size_MHz": 0.33, "highest_NQR_line_MHz": 0.099}, "O3": {"Vzz_1e21_V_per_m2": -7.46, "asymmetry": 0.83, "isotope": "17O", "quadrupole_coupling_size_MHz": 4.62, "highest_NQR_line_MHz": 1.26}, "O4": {"Vzz_1e21_V_per_m2": 6.64, "asymmetry": 0.94, "isotope": "17O", "quadrupole_coupling_size_MHz": 4.11, "highest_NQR_line_MHz": 1.1}}}, "structure": {"cell": {"a": 5.926, "c": 11.768}, "sites": [["Bi", "2b", "1/3", "2/3", 0], ["Bi", "2b", "1/3", "2/3", 0.3594], ["Cr", "6c", 0.1656, 0.8344, 0.678], ["O", "2a", 0, 0, 0.0985], ["O", "2b", "1/3", "2/3", 0.7571], ["O", "6c", 0.1579, 0.8421, 0.2672], ["O", "6c", 0.4887, 0.5113, 0.5858]], "relaxed_in": "r²SCAN+U (U = 1 eV on Cr)", "starting_structure": "a calculated one from the Alexandria database"}, "ground_state": {"method": "r²SCAN+U", "program": "dft", "energy_above_hull_meV_per_atom": 91, "magnetic_order": "ferromagnetic", "kind_of_order_is_decided_in_this_method": false}, "notes_on_the_results": {"notes": ["By Löwdin's projections, Bi1's p orbital along the axis of Vzz holds 0.72 electrons, and the two across it 0.51 each on average; Bi2's p orbital along the axis of Vzz holds 0.69 electrons, and the two across it 0.51 each on average. These counts move charge from anions to cations, so they compare only between sites with like neighbours, and to about 0.03 electron. In our tests such counts followed large changes of a gradient, but not always those of about 10%.", "At Cr, O1, O2, O3 and O4, a coarser mesh of k-points may change the gradient by up to a quarter, or by 0.04 × 10²¹ V/m² where it is small.", "Where the asymmetry is near 1, Vzz's sign and axis say little.", "The remaining notes are on the crystal's structure and ground state.", "The magnetic order is undecided, since the lowest states are too close to rank with confidence.", "The electrons with a U may settle in several states, and this is the lowest that a search found in this cell.", "The ground state's Fermi level lies about 0.3 eV below a gap of about 1.6 eV, with 2 holes between them for every 26 atoms.", "The crystal comes out as a metal with its U, which suits insulators: a U favours moments, and an order of charges or orbitals that would open a gap can be missed."]}, "run_times": {"this_property": ["r²SCAN+U single point with electric field gradients, 2 runs (26 atoms, spin-polarised, 800 eV cutoff): 1.8 min (196 k-points) and 2.7 min (405 k-points) on 16 vCPUs (AMD EPYC).", "r²SCAN+U single point (26 atoms, 486 k-points, spin-polarised): 1.8 min on 16 vCPUs (AMD EPYC).", "Together these used 1.7 vCPU-hours."]}}